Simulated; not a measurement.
{"formula": "Sr2Mg5Al5", "space_group": "Pmmm", "property": "relaxed structure and formation energy", "method": {"name": "r²SCAN", "program": "dft", "known_error": "On alloys and other crystals with few anions or none in our tests, it missed measured formation enthalpies by 0.05 eV per atom and volumes by 1.5% on average. Its competing phases and elements may have used any of our builds. Put on one zero, their energies agreed within 0.13 meV per atom in nine of ten, but about one magnetic run in fifty ended in another state."}, "notes": ["A learned potential took the relaxation's first steps, and DFT finished it. No distortion of lower symmetry was looked for, except any that an order of spins or orbitals brings, so the crystal may be unstable against one.", "The hull is built from a list of measured and predicted phases of these elements, in the same method. Most of those were relaxed by a learned potential and then loosely by DFT, which in a few left the potential's cell as it was.", "The states at the Fermi level are averaged over about 0.1 eV.", "A label such as Sr1 counts that element's sites, in the structure's order.", "The formation energy is relative to fcc Sr (ferromagnetic in r²SCAN, unlike the real metal; the moments lower that metal by about 8 meV per Sr atom), hcp Mg and fcc Al.", "Our list of phases has no other structure of this formula, so none was compared."], "structure": {"cell": {"a": 4.679, "b": 5.873, "c": 10.248}, "sites": [["Sr", "1a", 0, 0, 0], ["Sr", "1g", 0, 0.5, 0.5], ["Mg", "1d", 0.5, 0, 0.5], ["Mg", "2q", 0, 0, 0.3251], ["Mg", "2r", 0, 0.5, 0.1651], ["Al", "1f", 0.5, 0.5, 0], ["Al", "4v", 0.5, 0.2484, 0.242]], "relaxed_in": "r²SCAN", "before_relaxation": {"source": "a calculated one from the Alexandria database", "space_group": "Pmmm", "cell": {"a": 4.724, "b": 5.871, "c": 10.312}, "sites": [["Sr", "1a", 0, 0, 0], ["Sr", "1g", 0, 0.5, 0.5], ["Mg", "1d", 0.5, 0, 0.5], ["Mg", "2q", 0, 0, 0.3257], ["Mg", "2r", 0, 0.5, 0.1652], ["Al", "1f", 0.5, 0.5, 0], ["Al", "4v", 0.5, 0.2473, 0.2416]]}}, "values": {"formation_energy_eV_per_atom": -0.121, "energy_above_hull_meV_per_atom": 52, "cohesive_energy_eV_per_atom": 2.63, "band_gap_eV": 0.0, "states_at_fermi_level_per_eV_per_atom": 0.39, "unenhanced_sommerfeld_coefficient_mJ_per_K2_per_mol_of_atoms": 0.92, "density_g_per_cm3": 2.55, "volume_Å3_per_atom": 23.47, "magnetic_order": "none", "dimensions_of_bonding": 3, "is_polar": false, "nearest_neighbours_Å": {"Mg–Al": 2.88, "Mg–Mg": 2.95, "Sr–Mg": 3.33}, "neighbours": {"Sr1": "6 Mg (2 at 3.33 and 4 at 3.39 Å) and 12 Al (8 at 3.71 and 4 at 3.75 Å)", "Sr2": "10 Mg (2 at 3.43, 4 at 3.44 and 4 at 3.75 Å) and 8 Al at 3.83 Å", "Mg1": "4 Mg at 2.95 Å, 4 Al at 3.02 Å and 4 Sr at 3.75 Å [distorted icosahedron]", "Mg2": "4 Al at 2.89 Å, 5 Mg (2 at 2.95, 2 at 3.36 and 1 at 3.59 Å) and 3 Sr (1 at 3.33 and 2 at 3.44 Å)", "Mg3": "6 Al (4 at 2.88 and 2 at 2.89 Å), 3 Mg (2 at 3.36 and 1 at 3.38 Å) and 3 Sr (2 at 3.39 and 1 at 3.43 Å)", "Al1": "4 Mg at 2.89 Å, 4 Al at 2.89 Å and 4 Sr at 3.75 Å [icosahedron]", "Al2": "5 Mg (2 at 2.88, 2 at 2.89 and 1 at 3.02 Å), 3 Al (1 at 2.89, 1 at 2.92 and 1 at 2.96 Å) and 4 Sr (2 at 3.71 and 2 at 3.83 Å) [icosahedron]"}, "lowest_mixture_of_other_formulas": [{"formula": "SrMgAl3", "space_group": "I-4m2", "share_of_atoms": 0.694, "formation_energy_eV_per_atom": -0.228, "structure_is_by_analogy": true}, {"formula": "Sr2Mg17", "space_group": "P6_3/mmc", "share_of_atoms": 0.264, "formation_energy_eV_per_atom": -0.053, "structure_is_from": "the Materials Project"}, {"formula": "Mg", "share_of_atoms": 0.042}], "energy_above_that_mixture_meV_per_atom": 52}, "notes_on_the_results": {"notes": ["No moments survive from a start with parallel spins."]}, "run_times": {"relaxation_and_ground_state": ["The learned potential PET-MAD, first guess at the structure, which DFT may not use (12 atoms): 10 s on 4 vCPUs (AMD EPYC).", "r²SCAN single point, 3 runs (12 atoms): from 12 s (36 k-points, spin-polarised) to 25 s (120 k-points, spin-polarised, light settings) on 4 vCPUs, summing to 49 s.", "r²SCAN single point (12 atoms, 336 k-points): 7 s on 16 vCPUs (AMD EPYC).", "r²SCAN relaxation, 2 runs (12 atoms, 4 steps): 12 s (144 k-points) and 15 s (336 k-points) on 16 vCPUs.", "r²SCAN single point with band energies (12 atoms, 168 k-points, bands at 174 k-points): 8 s on 16 vCPUs (AMD EPYC).", "Together these used 15 vCPU-minutes."]}}